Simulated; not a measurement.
{"film": "Rh", "face": "Rh(111)", "precursor": "RhF6", "co_reactants": ["CH3OH"], "about": "A calculated cycle of thermal atomic layer deposition (ALD), in growth on one face of the film itself, so it says nothing of nucleation on another material. Its values are calculated, and use a measurement only where they say so. The precursor and the process may never have been tried, and volatility wasn't calculated. * marks an adsorbed species, (g) a gas and (s) a solid. Formulas show which atoms are joined, and no multiple bonds.", "caveat": "In rev-vdW-DF2's tests of this slab with Cl, CO and an adatom, a finer k-mesh than the energies' moved an energy of adsorption by up to 0.01 eV (0.6%), a wider cell (where the site was the same) by 0.04 eV (2.1%), and more held layers by 0.06 eV (3.0%), where the percentages are of those energies' mean size. The clean slab has no moment in rev-vdW-DF2, but r²SCAN+rVV10 has a magnetic state that is 3 meV an atom lower, which isn't used.", "series": ["Thermal ALD on Rh(111) with CH3OH, in which the metal's precursor changes", "Thermal ALD on Rh(111) from RhF6, in which the co-reactant changes", "Thermal ALD from RhF6 and CH3OH, in which the film or its face changes"], "conditions": "RhF6 at 10 Pa for 2 s, then CH3OH at 100 Pa for 10 s, each followed by 5 s in vacuum.", "method": {"slab": "The slab was cut from the crystal at rev-vdW-DF2's lattice (a = 3.811 Å), and is 6.6 Å thick, with its lowest 50% of atoms held.", "dft": "Plane-wave PAW DFT in our DFT code. Each adsorbed fragment and each step was calculated alone on a slab about 11 to 14 Å wide. Learned potentials proposed poses and paths, and rev-vdW-DF2 gave the structures and the adsorbates' harmonic vibrations. r²SCAN+rVV10, optB88-vdW and RPBE are single points on those. optB88-vdW is close kin to rev-vdW-DF2, so their agreement shows little. RPBE has no dispersion, and can leave a molecule unbound on those structures, which acts as a false barrier to its landing, so its kinetics means little for bulky precursors. r²SCAN+rVV10 would make this slab a magnet, so for states with a moment it ran without spin, and rev-vdW-DF2's change with spin was added. ", "network": "The steps were listed by rule: the loss of each ligand, the scissions of small fragments, chosen transfers of H and of ligands, and the ways to volatile products. A step outside that list may be faster. A metal complex or silane that any of our cycles doses is taken only in the pose in which it lands, even where a step makes it on the face. Some have a form that is lower by 0.2 to about 2 eV, so such a step can be far too slow. No step here joins C* to C2*, which can matter. ", "rates": "Harmonic transition-state theory, on the adsorbates' own modes less a saddle's lowest, with those under 50 cm⁻¹ raised to that, and ideal gases with their full entropy. There's no tunnelling, and equivalent paths count once. Diffusion and a molecule's landing in its adsorbed state are assumed to have no barrier. An atom joins or leaves a solid, with no barrier, as a bare adatom. On a flat face a lone one usually lies well above the solid, so the last ligand may leave more easily at a real step or island. A metal atom can also do so with one of the face's O, as at a kink, and in a further run with one halogen. Either can give etching, which may or may not be real. Where DFT's layers of a compound film's own elements, or of Al or Zn, gather into islands, atoms also pass straight between those and the solids, which can speed etching as well as growth, though a step's values are a lone adatom's. Other atoms first have to leave theirs.", "simulation": "Our own mean-field rate equations, with 15 sites a nm² and nothing fitted to measurements, ran from the clean face for up to 100 cycles. Residues can go on building up for thousands, so even a growth that isn't marked as still changing may later fall, or stop. By-products never return, one with a metal, Si or B but no C or H leaves no faster than its vapour pressure in that functional allows (where it isn't also a reactant, and the calculated solids and 100 Pa of O2 can make it up; RPBE's is often many powers of ten above the others', and can give false etching), and the face keeps its structure. In a cycle, residues stay on top and block the face, and a solid that their chemical potentials favour is only noted. The precursor was also run by itself, on the steps that all its cycles on this face share, and once more with its metal's carbides, nitrides, oxides and phosphides free to grow and one atomic layer of the film within reach. Any carbon of its own can also become graphite, with no barrier, in a third such run, and in no other. In those three its own O, and its N except on a nitride, are crowded as its other fragments are. No other solid has a surface of its own, so the model can miss the growth of an oxide that ends a real window. The cycles ended sooner only where they repeated exactly, or were very slow to integrate. Any others are marked as still changing if their deposit varied by over 5% plus 0.005 atoms a nm² in the last 30, unless they swing. A swing's mean can depend on the time steps. Bare foreign adatoms that are under 1e-20 a site name no solid, unless the face also holds islands of them, or bare carbon chains.", "crowding": "A fragment's binding weakens as in DFT's layers of it, or of one with the same two or more atoms other than H, and steeply beyond the densest, which a small cell can make too sharp for a large ligand. Any other, and NH3, is raised by the layer's spreading pressure times its van der Waals footprint, and if it's volatile by at most its binding. Any attraction in DFT's layers is left out, unless single atoms gather into islands. A gas with a calculated vapour pressure counts as volatile above 1e-4 Pa, a sharp switch that can itself start or stop the growth. Only this cycle's own layers lend their curves, so another cycle on this face may crowd the same fragment differently. A molecule that may lie on top of the layer takes almost no room, so one that evaporates slowly can pile up past a layer. A metal complex's saddle is raised as its reactants are, and any other by the mean of its two sides. There are no hydrogen bonds between unlike species, so NH3 and H2O are hindered too much. In 5678 of our rev-vdW-DF2 calculations of a fragment or a saddle in a layer of another, made after this rule was chosen, the mean rise was 0.52 eV, and 0.80 eV by this rule, whose mean error was 0.50 eV (77% of the rises' mean size). 40% of those layers were of O, CO, Cl or F, and 75% on pure metals. A full layer can jam, since a step's products need their whole size in it, which can give a false lack of growth. Growth can be very sensitive to those sizes: making one residue 7% smaller cut one cycle's a hundredfold, and giving fragments that differ only in H their own sizes, in place of one, moved some onsets by over 200 K, in several functionals alike. The model also assumes that H crowds only H, that bare metal atoms crowd only each other, that a co-reactant's own O, N, halogen, Si, B, Al or Zn species crowd only each other (but for O beside a halide or oxide precursor), and that all the rest crowd each other. In DFT's layers those groups do crowd each other. The assumption stands in for a real layer's defects and for reactions on top of it, so the groups' amounts can add up to more than a real face holds. One further run has a single group."}, "checks_against_measurements": ["This model missed our pass mark against published processes (70% of each outcome right, and temperatures within 50 K, better than guessing their median and 75% in order). So did an earlier version, whose cases guided its changes. It ran at its own doses, on flat faces, and is fitted to no case, but wasn't built blind to any. Growth counted, self-limited or not, at any temperature that the paper tried, unless one foreign solid stayed favoured. The figures are rev-vdW-DF2's. Its new cases are too few for a pass. Of 6 processes that grew the metal, it grew it in 3, but all of those are just old cases with one more dose. In 6 that grew an oxide or a nitride, it grew no metal, but nothing else either. For 7 precursors, its temperatures of decomposition were a mean 219 K from the published ones (42% of the absolute temperature; +162 K with its sign), or 120 K (23%; +40 K) if their carbon can become graphite, against 85 K for guessing their median. Many of the published ones are only upper bounds, and one is disputed. On the old cases, which are no test of the changes, it grew the metal in 19 of the 24 that did (RPBE in 4, and rev-vdW-DF2 in 2 if every adsorbate crowds every other), and wrongly in 3 of the 11 that didn't. It was off by 78 K (16%; +58 K) in 18 lowest reported temperatures of growth, against 47 K for guessing, and by 267 K (50%; +255 K) in 8 of decomposition, or 126 K (24%; +37 K) with graphite, against 86 K. Temperatures outside 50 to 650 °C count as those ends, and without graphite 9 of the 15 precursors didn't decompose below 650 °C. Most of the processes that grew the metal burn the ligands of Ru, Rh or Ir, and none confirms the model's growth from a chloride, or of a silicide or an aluminide.", "Against the tabulated enthalpies of 26 whole reactions of 12 precursors (halides, carbonyls and RuO₄), for each molecule of precursor, the mean absolute error was 1.57 eV (47% of the mean size) in rev-vdW-DF2, 1.59 (47%) in r²SCAN+rVV10, 1.94 (57%) in optB88-vdW and 1.76 (52%) in RPBE. Every one was too far uphill in every method, so the methods' spread doesn't show this error. VASP repeated three of them in all but RPBE, and was a further 0.05 to 0.36 eV uphill (2% to 13% of the error). In rev-vdW-DF2, 93 differences between them of over 0.3 eV (5.1 on average) were 15% off, and 95% had the right sign. So rev-vdW-DF2 missed our pass mark (0.5 eV and 15%). For 3 that burn two precursors' ligands, the mean absolute error was 5.53 eV (8.9% of the mean size) in rev-vdW-DF2, 4.46 (7.1%) in r²SCAN+rVV10, 5.67 (9.1%) in optB88-vdW and 4.88 (7.8%) in RPBE. So rev-vdW-DF2 missed our pass mark (the same).", "Against 15 barriers of small molecules on Ru, Rh, Ir and NiAl, derived from measurements (three are those of functionals that match molecular beams, one of them RPBE), the mean absolute error was 0.41 eV (46% of the mean size) in rev-vdW-DF2, 0.50 (55%) in r²SCAN+rVV10, 0.35 (39%) in optB88-vdW and 0.16 (18%) in RPBE. On average rev-vdW-DF2 put the 7 from the gas 0.56 eV (77%) too low, the 5 splittings on the surface 0.29 eV (31%) too low and the 3 recombinations 0.28 eV (22%) too high. In rev-vdW-DF2, 29 differences between them of over 0.2 eV (0.87 on average) were 58% off, and 86% had the right sign. So rev-vdW-DF2 missed our pass mark (0.2 eV and 25%, with differences under 50% off and 85% right in sign). RPBE met it. Trends between faces are barely tested. No measured case had a halogen, a precursor or a large ligand, or was on Mo or a silicide.", "Against 9 binding energies of H, O and small molecules on Ru, Rh and Ir, derived from measurements, the mean absolute error was 0.33 eV (29% of the mean size) in rev-vdW-DF2, 0.49 (43%) in r²SCAN+rVV10, 0.33 (29%) in optB88-vdW and 0.29 (25%) in RPBE. In rev-vdW-DF2, all of them were too strong. RPBE's error is mostly that of NH₃ and two alkanes, which it binds too weakly or not at all. In rev-vdW-DF2, 7 differences between them of over 0.2 eV (0.61 on average) were 25% off, and 100% had the right sign. So rev-vdW-DF2 missed our pass mark (0.2 eV and 25%, with differences under 50% off and 85% right in sign). Trends between faces are barely tested. No measured case had a halogen, a precursor or a large ligand, or was on Mo or a compound."], "this_network": {"fragments": 43, "steps": {"with a saddle": 65, "with no saddle on their lowest proposed path": 1, "with an estimated top": 1, "dropped, since a fragment of theirs falls apart by itself": 1, "left out for want of a value": 1}, "layers": 11, "left_out": ["RhF6* + H* → RhF5* + HF*"]}, "how_steps_are_given": "All are for the bare face, and count from reactants that lie apart, so crowding changes them. A rate is the constant times each reactant's coverage, and a landing's is for one site at its dose's pressure. The bonds and the prefactor are rev-vdW-DF2's, and the prefactor goes with the electronic barrier at 300 °C. The lists of fastest steps rank only scissions, chosen transfers and desorption, and not additions or most other reverse steps, which may be faster.", "cycle": {"simulation": "rev-vdW-DF2's at 300 °C", "outcome": "self-limited growth", "its last cycle's balance for each Rh atom, to two figures, without traces but with side reactions, which an endless supply of gas can make huge": "31 RhF6(g) + 340 CH3OH(g) → Rh(s) + 2.9 RhF5(g) + 27 RhF4(g) + 10 HCHO(g) + 330 CO(g) + 0.097 F2(g) + 630 H2(g) + 63 HF(g)", "doubt": "For its gases to leave at 300 °C, the model's crowding has to weaken their binding: RhF4's by at least 1.8 eV and RhF5's by at least 2.5 eV. On a real face they may stay, or react in another way.", "route": "One closed route along that cycle's net flows, for one unit of Rh. Others run beside it, so its net reaction needn't be the balance.", "net": {"reaction": "RhF6(g) + 3/2 CH3OH(g) → Rh(s) + 3/2 CO(g) + 6 HF(g)", "electronic energy, and free energy at 200, 300 and 400 °C with each gas at 1 bar, in eV": {"rev-vdW-DF2": [-4.93, -8.56, -9.26, -9.96], "r²SCAN+rVV10": [-4.61, -8.25, -8.95, -9.64], "optB88-vdW": [-4.72, -8.35, -9.05, -9.75], "RPBE": [-5.21, -8.84, -9.54, -10.24]}, "agreement": "The functionals agree on the sign at 300 °C, where they differ by up to 0.59 eV, or 6% of its mean size.", "by_other_methods": {"about": "Enthalpy at 298 K, partly from measurement. The gases and the solid's free atoms are in each method, in Gaussians, with rev-vdW-DF2's vibrations. It has no spin–orbit coupling, whose lowering of a heavy atom would put deposition further downhill. No rate or simulation uses it. Against the tabulated enthalpies of 12 reductions of gaseous halides and oxides by H₂, the mean absolute error was 0.46 eV (20% of the mean size) in ωB97M-V, 0.55 (23%) in ωB97M(2) and 0.35 (15%) in CCSD(T). So ωB97M-V missed our pass mark (0.5 eV and 15%). On the 26 reactions by which the slabs' methods were checked, the mean absolute error was 0.72 eV (21% of the mean size) in ωB97M-V, 0.85 (25%) in ωB97M(2) and 0.32 (9.4%) in CCSD(T). On the 3 that burn ligands, the mean absolute error was 1.68 eV (2.7% of the mean size) in ωB97M-V, 1.68 (2.7%) in ωB97M(2) and 0.32 (2.1%) in CCSD(T) (on the 1 that gave a value). No scored case had Rh or Ir.", "enthalpy_at_25_°C_eV": {"CCSD(T)": -9.31, "ωB97M-V": -8.99, "ωB97M(2)": -8.27}}}, "doses": [{"dose": "RhF6", "sum": "RhF6(g) → Rh(s) + 6 F*", "steps": [{"step": "RhF6(g) → RhF6*", "rev-vdW-DF2": [-4.08, 0.0, 3.7, 3.7, 3.7], "r²SCAN+rVV10": [-4.72, 0.0, 3.7, 3.7, 3.7], "optB88-vdW": [-4.31, 0.0, 3.7, 3.7, 3.7], "RPBE": [-3.06, 0.0, 3.7, 3.7, 3.7]}, {"step": "RhF6* → RhF5* + F*", "rev-vdW-DF2": [-1.2, 0.32, 9.7, 10.2, 10.6], "r²SCAN+rVV10": [-1.62, 0.07, 12.3, 12.4, 12.4], "optB88-vdW": [-1.16, 0.3, 9.9, 10.4, 10.8], "RPBE": [-0.67, 0.77, 4.9, 6.2, 7.2], "bonds_at_the_saddle": "Rh–F 2.43 Å", "log10_prefactor": 13.0}, {"step": "RhF5* → RhF4* + F*", "rev-vdW-DF2": [-0.68, 0.43, 9.1, 9.8, 10.4], "r²SCAN+rVV10": [-0.82, 0.48, 8.5, 9.4, 10.0], "optB88-vdW": [-0.74, 0.42, 9.2, 10.0, 10.5], "RPBE": [-0.53, 0.44, 9.0, 9.8, 10.4], "bonds_at_the_saddle": "Rh–F 2.49 Å", "log10_prefactor": 13.7}, {"step": "RhF4* → RhF3* + F*", "rev-vdW-DF2": [0.14, 0.63, 6.8, 7.9, 8.7], "r²SCAN+rVV10": [0.33, 0.85, 4.5, 6.0, 7.1], "optB88-vdW": [0.23, 0.69, 6.1, 7.4, 8.3], "RPBE": [0.0, 0.45, 8.6, 9.5, 10.1], "bonds_at_the_saddle": "Rh–F 2.50 Å", "log10_prefactor": 13.5}, {"step": "RhF3* → RhF2* + F*", "rev-vdW-DF2": [-0.05, 0.5, 7.3, 8.3, 8.9], "r²SCAN+rVV10": [-0.18, 0.47, 7.7, 8.5, 9.1], "optB88-vdW": [-0.08, 0.46, 7.8, 8.6, 9.2], "RPBE": [0.1, 0.57, 6.6, 7.6, 8.4], "bonds_at_the_saddle": "Rh–F 1.99 Å", "log10_prefactor": 12.6}, {"step": "RhF2* → RhF* + F*", "note": "Its lowest proposed path had no saddle. Any further barrier is the height of a pose on that path over the lowest one.", "rev-vdW-DF2": [0.21, 0.4, 9.6, 10.4, 10.9], "r²SCAN+rVV10": [0.34, 0.61, 7.4, 8.5, 9.3], "optB88-vdW": [0.28, 0.46, 9.0, 9.9, 10.4], "RPBE": [0.1, 0.21, 11.7, 12.0, 12.3], "log10_prefactor": 13.9}, {"step": "RhF* → Rh* + F*", "rev-vdW-DF2": [0.64, 0.75, 4.7, 6.1, 7.0], "r²SCAN+rVV10": [0.53, 0.7, 5.2, 6.5, 7.4], "optB88-vdW": [0.6, 0.69, 5.3, 6.6, 7.5], "RPBE": [0.81, 0.83, 3.8, 5.3, 6.4], "bonds_at_the_saddle": "Rh–F 3.62 Å", "log10_prefactor": 12.7}, {"step": "Rh* → Rh(s)", "reaction_energy_eV": {"rev-vdW-DF2": -1.55, "r²SCAN+rVV10": -1.62, "optB88-vdW": -1.47, "RPBE": -1.36}}]}, {"dose": "CH3OH", "sum": "3/2 CH3OH(g) + 6 F* → 3/2 CO(g) + 6 HF(g)", "steps": [{"step": "CH3OH(g) → CH3OH*", "times": "3/2", "rev-vdW-DF2": [-0.66, 0.0, 5.2, 5.1, 5.1], "r²SCAN+rVV10": [-0.82, 0.0, 5.2, 5.1, 5.1], "optB88-vdW": [-0.7, 0.0, 5.2, 5.1, 5.1], "RPBE": [-0.03, 0.0, 1.8, 2.0, 2.2]}, {"step": "CH3OH* + F* → CH3O* + HF*", "times": "3/2", "rev-vdW-DF2": [0.02, 0.09, 12.7, 12.7, 12.8], "r²SCAN+rVV10": [0.17, 0.19, 11.7, 11.9, 12.1], "optB88-vdW": [0.05, 0.11, 12.4, 12.6, 12.7], "RPBE": [-0.09, 0.07, 12.9, 12.9, 13.0], "bonds_at_the_saddle": "O–H 2.06 Å, H–F 0.95 Å", "log10_prefactor": 13.6}, {"step": "CH3O* → HCHO* + H*", "times": "3/2", "rev-vdW-DF2": [-0.15, 0.58, 7.9, 8.7, 9.3], "r²SCAN+rVV10": [-0.21, 0.55, 8.2, 9.0, 9.5], "optB88-vdW": [-0.07, 0.67, 6.9, 7.9, 8.7], "RPBE": [-0.02, 0.68, 6.8, 7.8, 8.5], "bonds_at_the_saddle": "C–H 1.48 Å", "log10_prefactor": 13.8}, {"step": "HCHO* → HCO* + H*", "times": "3/2", "rev-vdW-DF2": [-0.52, 0.13, 13.0, 13.0, 13.1], "r²SCAN+rVV10": [-0.57, 0.11, 13.0, 13.1, 13.1], "optB88-vdW": [-0.43, 0.22, 12.1, 12.3, 12.5], "RPBE": [-0.49, 0.14, 13.0, 13.0, 13.1], "bonds_at_the_saddle": "C–H 1.40 Å", "log10_prefactor": 14.2}, {"step": "HCO* → CO* + H*", "times": "3/2", "rev-vdW-DF2": [-1.08, 0.34, 10.3, 10.8, 11.2], "r²SCAN+rVV10": [-1.15, 0.31, 10.7, 11.2, 11.5], "optB88-vdW": [-1.01, 0.39, 9.8, 10.4, 10.9], "RPBE": [-1.15, 0.35, 10.2, 10.8, 11.2], "bonds_at_the_saddle": "C–H 1.19 Å", "log10_prefactor": 13.9}, {"step": "CO* → CO(g)", "times": "3/2", "rev-vdW-DF2": [2.1, 2.1, -5.7, -1.9, 0.7], "r²SCAN+rVV10": [2.3, 2.3, -7.8, -3.7, -0.8], "optB88-vdW": [2.0, 2.0, -4.6, -1.0, 1.5], "RPBE": [1.58, 1.58, -0.2, 2.7, 4.6], "log10_prefactor": 16.6}, {"step": "F* + H* → HF*", "times": "9/2", "rev-vdW-DF2": [0.21, 0.78, 6.0, 7.4, 8.3], "r²SCAN+rVV10": [0.47, 0.97, 3.9, 5.6, 6.9], "optB88-vdW": [0.2, 0.79, 5.9, 7.3, 8.3], "RPBE": [-0.13, 0.68, 7.0, 8.2, 9.0], "bonds_at_the_saddle": "F–H 1.39 Å", "log10_prefactor": 14.2}, {"step": "HF* → HF(g)", "times": "6", "rev-vdW-DF2": [0.19, 0.19, 11.6, 11.8, 12.0], "r²SCAN+rVV10": [0.25, 0.25, 11.0, 11.3, 11.5], "optB88-vdW": [0.21, 0.21, 11.4, 11.6, 11.8], "RPBE": [0.05, 0.05, 13.0, 13.0, 13.0], "log10_prefactor": 13.5}]}]}, "competing_reactions": {"fastest_steps_of_each_reactant_and_ligand": {"RhF6*": [{"step": "RhF6* → RhF5* + F*", "values": "as above"}, {"step": "RhF6* → RhF6(g)", "rev-vdW-DF2": [4.08, 4.08, -26.9, -19.5, -14.4], "r²SCAN+rVV10": [4.72, 4.72, -33.8, -25.2, -19.2], "optB88-vdW": [4.31, 4.31, -29.3, -21.5, -16.0], "RPBE": [3.06, 3.06, -16.1, -10.6, -6.7], "log10_prefactor": 16.3}], "CH3OH*": [{"step": "CH3OH* + F* → CH3O* + HF*", "values": "as above"}, {"step": "CH3OH* → CH3OH(g)", "rev-vdW-DF2": [0.66, 0.66, 9.6, 10.7, 11.4], "r²SCAN+rVV10": [0.82, 0.82, 7.9, 9.2, 10.1], "optB88-vdW": [0.7, 0.7, 9.2, 10.3, 11.1], "RPBE": [0.03, 0.03, 13.0, 13.1, 13.1], "log10_prefactor": 16.5}, {"step": "CH3OH* → CH2OH* + H*", "rev-vdW-DF2": [-0.13, 0.68, 6.4, 7.4, 8.1], "r²SCAN+rVV10": [-0.22, 0.65, 6.8, 7.7, 8.4], "optB88-vdW": [-0.04, 0.79, 5.2, 6.4, 7.3], "RPBE": [0.12, 0.89, 4.1, 5.5, 6.5], "bonds_at_the_saddle": "C–H 1.47 Å", "log10_prefactor": 13.4}]}, "the_precursor_alone": {"about": "One dose and purge of the precursor on the clean face at 400 °C, in rev-vdW-DF2's simulation.", "gases_given_off_less_taken_up_per_nm2": {"RhF6(g)": -11, "RhF5(g)": 5.4, "RhF4(g)": 4.5, "F2(g)": 2.7, "F(g)": 0.16}, "left_on_each_nm2": {"F*": 14}, "doubt": "For its gases to leave at 400 °C, the model's crowding has to weaken their binding: RhF5's by at least 2.1 eV, RhF4's by at least 1.4 eV and F2's by at least 3.0 eV. On a real face they may stay, or react in another way.", "one_of_its_routes": "RhF6(g) → RhF5(g) + F*", "steps": [{"step": "RhF6(g) → RhF6*", "values": "as above"}, {"step": "RhF6* → RhF5* + F*", "values": "as above"}, {"step": "RhF5* → RhF5(g)", "rev-vdW-DF2": [4.71, 4.71, -31.2, -22.6, -16.6], "r²SCAN+rVV10": [5.53, 5.53, -40.0, -29.8, -22.8], "optB88-vdW": [4.84, 4.84, -32.6, -23.8, -17.6], "RPBE": [3.22, 3.22, -15.3, -9.5, -5.4], "log10_prefactor": 18.8}]}, "by_thermodynamics": {"about": "Each reactant's most favourable overall reaction by itself or with the film, whatever its rate, among the calculated solids and this network's gases, by rev-vdW-DF2's free energy at 300 °C.", "RhF6": {"reaction": "Rh(s) + RhF6(g) → 2 RhF3(s)", "electronic energy, and free energy at 200, 300 and 400 °C with each gas at 1 bar, in eV": {"rev-vdW-DF2": [-3.86, -2.72, -2.49, -2.27], "r²SCAN+rVV10": [-5.12, -3.97, -3.75, -3.53], "optB88-vdW": [-4.48, -3.33, -3.11, -2.88], "RPBE": [-2.43, -1.28, -1.06, -0.84]}, "agreement": "The functionals agree on the sign at 300 °C, where they differ by up to 2.69 eV, or 103% of its mean size."}, "CH3OH": {"reaction": "CH3OH(g) → 1/4 CO2(g) + 3/4 CH4(g) + 1/2 H2O(g)", "electronic energy, and free energy at 200, 300 and 400 °C with each gas at 1 bar, in eV": {"rev-vdW-DF2": [-0.68, -0.99, -1.04, -1.09], "r²SCAN+rVV10": [-0.7, -1.01, -1.06, -1.11], "optB88-vdW": [-0.68, -0.99, -1.04, -1.1], "RPBE": [-0.78, -1.09, -1.15, -1.2]}, "agreement": "The functionals agree on the sign at 300 °C, where they differ by up to 0.11 eV, or 10% of its mean size."}}, "decomposition_in_the_gas": {"method": "Single points in Gaussian bases in our DFT code, on PBE0-D3(BJ) structures, for the single steps that a search with the learned potential OrbMol-v2 found likeliest. Saddles have transition-state theory's rates, and bonds that break without one a ceiling, from rejoining at every collision. The rates are for 10 Pa of the vapour in 100 Pa of N2, and are forward ones alone, so less is lost where the products rejoin. Surfaces, chains and routes of several steps aren't counted, and can be far faster. Against 5 measured rates of silanes' and aluminium alkyls' eliminations at high pressure, the rates were off by a mean factor of 18.1 in ωB97M-V, 19.8 in PBE0-D3(BJ) and 86.0 in r²SCAN-D4. As free-energy barriers, in ωB97M-V, 8 differences between them of over 0.2 eV (0.68 on average) were 29% off, and 100% had the right sign. So ωB97M-V missed our pass mark (tenfold, with differences under 50% off and 85% right in sign). No transition metal's rate was checked, nor the slowing at low pressure. These rates aren't in the simulation.", "RhF6": {"fastest_at_400_°C": "RhF6 → RhF5 + F", "doubts": ["The total lacks RhF6 → RhF4 + F2, which has no rate but may be faster."], "log10 of a ceiling on the calculated channels' forward rate per second at 200, 300 and 400 °C": {"ωB97M-V": [-1.2, 1.2, 2.8], "PBE0-D3(BJ)": [-3.8, -0.8, 1.2], "r²SCAN-D4": [-11.2, -6.3, -3.1], "ωB97M(2)": [-4.0, -0.9, 1.1], "CCSD(T)": [-1.9, 0.7, 2.3]}}, "CH3OH": {"fastest_at_400_°C": "CH3OH → CH3 + OH", "log10 of a ceiling on the calculated channels' forward rate per second at 200, 300 and 400 °C": {"ωB97M-V": [-27.2, -20.1, -15.0], "PBE0-D3(BJ)": [-26.3, -19.3, -14.4], "r²SCAN-D4": [-24.5, -17.9, -13.2], "ωB97M(2)": [-27.5, -20.3, -15.2], "CCSD(T)": [-26.8, -19.7, -14.8]}}}}, "simulated_growth": {"about": "Simulated every 25 °C. Growth is the metal's atoms a nm² in the last cycle, and counts from 0.15. That deposit may then still be changing, by tenfold or more. What one reactant deposits otherwise is named at about that share, and etching is a net loss of the metal. Such rates assume an endless supply of gas. Self-limited growth needn't be saturated, since the cycle may clear the residues that stop a reactant by itself. A window is where growth is self-limited, the metal's share of the deposit is within 9 at.% of the film's, the precursor doesn't go on depositing with its residues, and no foreign solid is named. One is named only if it's favoured at the end of every dose (in unlimited growth, of the precursor's), among the elements and the incomplete set of compounds, nearly all binary, that were calculated. The face also has to hold over one atom a nm² of each of its foreign elements, even if only in whole ligands, so a solid may be favoured within a window too. Of several, the one that gains most for each of its atoms is named, though another may be more stable. Where the cycles swing, and no solid passes that test in all of them, one that passes it in over half of them is named. All four functionals put every checked deposition from a halide, a carbonyl or RuO4 too far uphill, by about half of its enthalpy's mean size, so a lack of growth, or etching, may be false even where they agree.", "doubt": "That rate is an upper bound, and the pressure can be several powers of ten off, so any etching, onset or end of growth there is unsure. At 150 °C in optB88-vdW the cycles don't settle, but swing, and their mean is given. Such swings need the model's uniform layer, and may not be real. Up to 400 °C the film is etched as RhF5 in only some functionals (400 °C in RPBE), so that may be their error. Near or below the simulated amounts of F*, DFT's layers rebuild the face or react, so their saturation is unsure, and a real face may go on reacting.", "rev-vdW-DF2": {"outcomes": {"50 to 100 °C": "no growth of Rh, with solid RhF3 favoured", "125 °C": "self-limited growth", "150 to 275 °C": "no growth of Rh", "300 to 325 °C": "self-limited growth", "350 to 375 °C": "self-limited growth, with solid C favoured", "400 to 475 °C": "no growth of Rh, with solid C favoured", "500 °C": "self-limited growth, with solid C favoured", "525 to 650 °C": "etching, with solid C favoured"}, "°C": [100, 150, 250, 300, 400], "Rh in a cycle": [0, 0, 0, 0, 0.23, 0.53, 0.056], "Rh from the precursor alone": [0, 0, 0, 0, 0, 0, 0], "still_changing_in_the_last_cycle": "350 to 400 °C", "earlier_cycles_that_did_grow_where_the_last_doesn't,_if_ten_or_more": {"400 °C": 66}, "at_100_°C_where_the_cycles_give_no_growth": {"left_on_each_nm2": {"RhF5*": 3.0, "RhF4*": 0.79}}}, "r²SCAN+rVV10": {"outcomes": {"50 to 150 °C": "no growth of Rh, with solid RhF3 favoured", "175 to 200 °C": "self-limited growth", "225 to 325 °C": "no growth of Rh", "350 °C": "self-limited growth", "375 °C": "self-limited growth, with solid C favoured", "400 to 500 °C": "no growth of Rh, with solid C favoured", "525 to 650 °C": "etching, with solid C favoured"}, "°C": [100, 150, 250, 300, 400], "Rh in a cycle": [0, 0, 0, 0, 0.18, 0.058], "Rh from the precursor alone": [0, 0, 0, 0, 0, 0, 0], "still_changing_in_the_last_cycle": "375 to 400 °C", "earlier_cycles_that_did_grow_where_the_last_doesn't,_if_ten_or_more": {"400 °C": 72}, "at_150_°C_where_the_cycles_give_no_growth": {"most_limiting_step": "CH3OH* + F* → CH3O* + HF*, in the dose and purge of CH3OH. Its barrier on the bare face is 0.19 eV. Made ten times faster both ways, it raises the growth a few cycles later from 2.3e-07 to 0.00065, the most of 15 tried that pile up no residue."}}, "optB88-vdW": {"outcomes": {"50 to 125 °C": "no growth of Rh, with solid RhF3 favoured", "150 °C": "self-limited growth, with solid RhF3 favoured", "175 °C": "self-limited growth", "200 to 275 °C": "no growth of Rh", "300 to 325 °C": "self-limited growth, with solid C favoured", "350 to 500 °C": "no growth of Rh, with solid C favoured", "525 to 650 °C": "etching, with solid C favoured"}, "°C": [100, 150, 250, 300, 400], "Rh in a cycle": [0, 0.43, 0, 0.026, 0.33, 0.011, 0.039], "Rh from the precursor alone": [0, 0, 0, 0, 0, 0, 0], "still_changing_in_the_last_cycle": "325 to 350 °C", "earlier_cycles_that_did_grow_where_the_last_doesn't,_if_ten_or_more": {"275 °C": 47, "350 °C": 59, "375 °C": 26, "400 °C": 13}, "where_the_layer_swings_from_cycle_to_cycle_so_that_the_last_ones'_mean_is_given": "150 °C", "at_125_°C_where_the_cycles_give_no_growth": {"left_on_each_nm2": {"RhF6*": 2.1, "RhF5*": 1.7, "RhF4*": 0.28}, "most_limiting_step": "CH3OH* + F* → CH3O* + HF*, in the dose and purge of CH3OH. Its barrier on the bare face is 0.11 eV. Made ten times faster both ways, it raises the growth a few cycles later from 8.5e-08 to 2e-06, the most of 10 tried that pile up no residue."}}, "RPBE": {"outcomes": {"50 to 250 °C": "no growth of Rh", "275 to 325 °C": "self-limited growth", "350 to 650 °C": "etching"}, "°C": [100, 150, 250, 300, 400], "Rh in a cycle": [0, 0, 0.019, 0.12, 0.37, -0.98, -1.2], "Rh from the precursor alone": [0, 0, 0, 0, 0, -1.6, -1.9], "at_250_°C_where_the_cycles_give_no_growth": {"left_on_each_nm2": {}, "most_limiting_step": "RhF* → Rh* + F*, in the dose and purge of RhF6. Its barrier on the bare face is 0.83 eV. Made ten times faster both ways, it raises the growth a few cycles later from 0.12 to 0.41, the most of 13 tried that pile up no residue. It makes a bare adatom, which real growth may not need."}}, "rev-vdW-DF2, if every adsorbate crowds every other": {"50 to 100 °C": "no growth of Rh, with solid RhF3 favoured", "125 °C": "self-limited growth", "150 to 275 °C": "no growth of Rh", "300 to 325 °C": "self-limited growth", "350 to 375 °C": "self-limited growth, with solid C favoured", "400 to 475 °C": "no growth of Rh, with solid C favoured", "500 °C": "self-limited growth, with solid C favoured", "525 to 650 °C": "etching, with solid C favoured"}, "rev-vdW-DF2, if a metal atom can join or leave the film with one halogen, as at a kink": {"50 to 100 °C": "no growth of Rh, with solid RhF3 favoured", "125 °C": "self-limited growth", "150 to 250 °C": "no growth of Rh", "275 to 325 °C": "self-limited growth", "350 °C": "self-limited growth, with solid C favoured", "375 °C": "no growth of Rh, with solid C favoured", "400 to 650 °C": "etching, with solid C favoured"}}, "one_simulated_cycle": {"about": "Cycle 100 of rev-vdW-DF2's simulation at 300 °C, on each nm². Only the largest amounts are given.", "doses": [{"dose": "RhF6", "gases_given_off_less_taken_up": {"RhF6(g)": -7.2, "RhF4(g)": 6.3, "CO(g)": 3.2, "RhF5(g)": 0.66, "F2(g)": 0.022}, "left_after_its_purge": {"F*": 15, "CCO*": 0.058}}, {"dose": "CH3OH", "gases_given_off_less_taken_up": {"H2(g)": 150, "CH3OH(g)": -78, "CO(g)": 72, "HF(g)": 15, "HCHO(g)": 2.4}, "left_after_its_purge": {"CO*": 3.3, "C*": 0.067}}]}, "simulated_window_up_to_400_°C": {"rev-vdW-DF2": "125 and 300 to 325 °C", "optB88-vdW": "175 °C", "RPBE": "275 to 325 °C", "rev-vdW-DF2, if every adsorbate crowds every other": "125 and 300 to 325 °C", "rev-vdW-DF2, if the steps whose tops weren't found have no barrier": "125 and 300 to 325 °C", "rev-vdW-DF2, if a metal atom can join or leave the film with one halogen, as at a kink": "125 and 275 to 325 °C", "caveat": "Within rev-vdW-DF2's window, a long dose of the precursor by itself favours solid RhF3. It might go on decomposing on that solid, which the model can't show, so a real window may end far lower.", "solids_within_a_cycle": "At 300 °C rev-vdW-DF2 favours solid RhF3 after RhF6, by 0.72 eV an atom; and C after CH3OH, by 0.38 eV an atom. The model keeps such atoms on top, for another dose to remove, so a real film may be less pure, or that solid.", "self-limited growth, without the window's other conditions": {"rev-vdW-DF2": "125 and 300 to 375 °C", "RPBE": "275 to 325 °C"}}}